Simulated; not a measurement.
{"formula": "SrZn2Sn2", "space_group": "P2_1/m", "property": "Seebeck coefficient against doping and temperature", "of": {"carriers": "holes"}, "method": {"name": "Boltzmann equation at a constant relaxation time, on HSE06's bands with spin–orbit coupling, as our own script fitted them to its levels and r²SCAN's", "program": "The DFT code and BoltzTraP2 26.3.1", "known_error": "In our tests on five undoped semimetals at 300 K, it had the wrong sign in two, and missed the measured coefficients by 8 to 79 μV/K, while it gave another, Fe₂VAl, a false gap of about 1 eV. In later tests with the DFT code on ScAs and WSi₂, whose bands overlap by over 1 eV, it had the right signs, and missed their small coefficients by up to 7 μV/K. Our only test on a doped crystal whose bands overlap by over 0.1 eV in r²SCAN was Cu₃SbSe₄, which is really a semiconductor, and there it missed measured coefficients by up to 370 μV/K."}, "notes": ["Each mass is that of one parabolic band with as many holes and the same conductivity or Seebeck coefficient. Those are of the holes alone, and count the undoped crystal's own among them.", "The values without an axis are for grains of all orientations side by side. In so low a symmetry the axes are the conductivity's principal ones, which are found anew at each doping and temperature.", "While one sign of carrier conducts, the coefficient depends on how the relaxation time changes with energy, and not on its length. The second set of values has scattering in proportion to the density of states, which in doped crystals missed measurements by more, nearly always falling short, and sometimes had the wrong sign. Among undoped semimetals it had the measured sign in CoSi, NbP, NbAs, TaAs and ScAs, but on r²SCAN's bands not in Fe₂VAl.", "Doping only moves the Fermi level in the static crystal's bands, which is crude at 10²¹ per cm³. Phonon drag and polarons are left out, and whether the crystal can be so doped or so heated isn't calculated."], "caution": "Some of these results are doubtful; see the notes after them.", "values": {"seebeck_coefficient_microvolt_per_K": null}, "structure": {"cell": {"a": 4.684, "b": 4.593, "c": 11.295, "beta": 90.91}, "sites": [["Sr", "2e", 0.2346, 0.25, 0.2456], ["Zn", "2e", 0.2486, 0.25, 0.6377], ["Zn", "2e", 0.7874, 0.25, 0.9987], ["Sn", "2e", 0.2871, 0.25, 0.8697], ["Sn", "2e", 0.7458, 0.25, 0.5017]], "relaxed_in": "r²SCAN", "starting_structure": "a calculated one from the Materials Project"}, "ground_state": {"method": "r²SCAN", "program": "dft", "energy_above_hull_meV_per_atom": 0, "magnetic_order": "none"}, "notes_on_the_results": {"notes": ["The interpolation misses further points by about 31 meV, which is more than our check allows. So the figures are only a guide, and aren't counted as this crystal's values.", "The bands are r²SCAN's, corrected by a fit to HSE06's own levels at 62 k-points. Near the edges the fit misses a point that is left out of it by about 18 meV, on average.", "The bands have an overlap of 1.02 eV, against an overlap of 0.97 eV in r²SCAN with spin–orbit coupling. A narrow gap or an overlap can change much with the method, and these results with it. HSE06 was made self-consistent on a thin k-mesh, which can widen a narrow gap by about 0.05 eV.", "Within 0.3 eV of their top, the valence bands have maxima at the zone-boundary point k = (0, 0, 0.5) (one valley). Here k is in the reciprocal axes of the conventional cell. Valleys with a barrier of under 15 meV between them count as one.", "BoltzTraP2 interpolated the bands from 716 k-points that symmetry leaves distinct, and misses further points in and around the overlap by about 31 meV.", "If the real crystal has a gap, even HSE06 may leave it too narrow or closed, since the structure was relaxed without one, which can move the bonds that set it.", "The undoped crystal's own electrons and holes change the coefficient by 10 μV/K or more up to 10²¹ per cm³ at 300 K, up to 10²¹ at 600 K and up to 10²¹ at 900 K, and the second set's often at heavier doping and lower temperature too. Those values, of which some even have their sign reversed, hang on the overlap, and on giving electrons and holes the same relaxation time.", "The undoped values hang on the overlap, and the coefficient above all on the assumption that electrons and holes have the same relaxation time.", "No doping that was calculated gives the coefficient the carriers' own sign, so they have no power factor."]}, "run_times": {"this_property": ["r²SCAN+SOC single point with band energies, 13 runs (10 atoms, 210 k-points): from 24 s (bands at 4 k-points) to 54 s (bands at 95 k-points) on 16 vCPUs (AMD EPYC), summing to 8.9 min.", "Gaussian-process model of a hybrid's correction to the bands, 5 runs: 1 s each on 4 vCPUs (Intel Xeon), summing to 5 s.", "HSE06+SOC single point with band energies, 4 runs (10 atoms, 18 k-points, light settings): from 8.7 min (bands at 12 k-points) to 15 min (bands at 18 k-points) on 16 vCPUs (AMD EPYC), summing to 44 min.", "BoltzTraP2, band interpolation and Boltzmann transport (10 atoms, 12 bands, 716 irreducible k-points): 30 s on 4 vCPUs (Intel Xeon).", "BoltzTraP2, band interpolation and search for valleys (10 atoms, 12 bands, 716 irreducible k-points): 24 s on 4 vCPUs (Intel Xeon).", "Together these used 14 vCPU-hours."]}}